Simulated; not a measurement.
{"formula": "RhGaAl2", "space_group": "Cmcm", "property": "Bader charges", "method": {"name": "r²SCAN, with Bader's analysis of the density", "program": "our DFT code", "known_error": "In our tests on over 100 crystals, our DFT code's and VASP's mean charges of an element differed by 0.01 e in the median, and by about 0.3 e at most, in perchlorates, where our DFT code's match a calculation with all the electrons."}, "notes": ["A Bader charge is not an oxidation state: in a salt it's usually smaller, and in an alloy it also counts how the atoms share the space.", "Our own script averages the atoms' charges, and gives any maximum of the density on a bond between two like atoms of a non-metal or metalloid to those atoms.", "Electrons between the atoms, as in an electride, count as an atom's unless the density has a maximum there."], "structure": {"cell": {"a": 3.103, "b": 9.423, "c": 8.268}, "sites": [["Rh", "4c", 0, 0.2406, 0.25], ["Ga", "4c", 0, 0.9621, 0.25], ["Al", "8f", 0, 0.3638, 0.5372]], "relaxed_in": "r²SCAN", "starting_structure": "a calculated one from the Alexandria database"}, "values": {"mean_charges_e": {"Rh": -2.73, "Ga": 0.13, "Al": 1.3}, "mean_basin_volumes_Å3": {"Rh": 25.8, "Ga": 15.4, "Al": 9.7}}, "ground_state": {"method": "r²SCAN", "program": "our DFT code", "energy_above_hull_meV_per_atom": 81, "magnetic_order": "none"}, "run_times": {"this_property": ["Our DFT code, r²SCAN single point with Bader charges (8 atoms, 800 k-points): 37 s on 4 vCPUs (AMD EPYC)."]}}